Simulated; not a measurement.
{"formula": "Pt9Sn2Sb", "space_group": "P4/mmm", "property": "electric field gradients and quadrupole couplings", "method": {"name": "r²SCAN", "program": "dft", "known_error": "These runs use's own PAW data, which differ from the ground state's."}, "notes": ["The gradients are for atoms at rest. Vzz is the tensor's principal value of largest size. A coupling is the size of eQVzz/h, for the isotope's tabulated quadrupole moment Q (Stone, IAEA, INDC(NDS)-0833, 2021). A site's number counts its element's sites in the structure's order.", "Spin–orbit coupling is left out, which can move the gradients at and beside Pt, Sn and Sb. In our tests it moved some heavy elements' by next to nothing, and Bi's in Bi₂Se₃ by over half."], "caution": "Some of these results are doubtful; see the notes after them.", "values": {"sites": {"Pt1": {"Vzz_1e21_V_per_m2": -21.2, "asymmetry": 0.0, "Vzz_axis": "along c"}, "Pt2": {"Vzz_1e21_V_per_m2": -17.9, "asymmetry": 0.02, "Vzz_axis": "at right angles to c"}, "Pt3": {"Vzz_1e21_V_per_m2": -16.9, "asymmetry": 0.0, "Vzz_axis": "along c"}, "Pt4": {"Vzz_1e21_V_per_m2": -18.8, "asymmetry": 0.04, "Vzz_axis": "at right angles to c"}, "Sn": {"Vzz_1e21_V_per_m2": null}, "Sb": {"Vzz_1e21_V_per_m2": 1.52, "asymmetry": 0.0, "isotope": "121Sb", "quadrupole_coupling_size_MHz": 20.0, "highest_NQR_line_MHz": 6.0}}}, "structure": {"cell": {"a": 4.037, "c": 12.087}, "sites": [["Pt", "1a", 0, 0, 0], ["Pt", "2e", 0, 0.5, 0.5], ["Pt", "2g", 0, 0, 0.3329], ["Pt", "4i", 0, 0.5, 0.1674], ["Sn", "2h", 0.5, 0.5, 0.3355], ["Sb", "1c", 0.5, 0.5, 0]], "relaxed_in": "r²SCAN", "starting_structure": "a calculated one from the Alexandria database"}, "ground_state": {"method": "r²SCAN", "program": "dft", "energy_above_hull_meV_per_atom": 51, "magnetic_order": "none"}, "notes_on_the_results": {"notes": ["In 10²¹ V/m², Vzz comes out as −0.21 (asymmetry 0.00) at Sn. That isn't given as a value, since it changes much with the k-points.", "By Löwdin's projections in the DFT code, Pt1's d orbitals hold 9.11 electrons, and dxy + dx²−y² − (dxz + dyz)/2 − dz² is −0.02, with z along the axis of Vzz; Pt2's d orbitals hold 9.09 electrons, and dxy + dx²−y² − (dxz + dyz)/2 − dz² is −0.02, with z along the axis of Vzz; Pt4's d orbitals hold 9.10 electrons, and dxy + dx²−y² − (dxz + dyz)/2 − dz² is −0.01, with z along the axis of Vzz. These counts move charge from anions to cations, so they compare only between sites with like neighbours, and to about 0.03 electron. A positive imbalance makes Vzz more positive, but uneven p orbitals, which aren't counted, often outweigh it.", "The gradient at Pt1, Pt2, Pt3 and Pt4 is what is left of large parts that cancel.", "At Sb, a coarser mesh of k-points may change the gradient by up to a quarter, or by 0.04 × 10²¹ V/m² where it is small.", "We haven't compared a gradient at Pt1, Pt2, Pt3 and Pt4 with measurement, so the known error doesn't cover it."]}, "run_times": {"this_property": ["r²SCAN single point with electric field gradients (12 atoms, 968 k-points): 37 s on 4 vCPUs (Intel Xeon).", "r²SCAN single point with electric field gradients on a coarser k-mesh as a check (12 atoms, 432 k-points): 18 s on 4 vCPUs (Intel Xeon).", "r²SCAN single point (12 atoms, 432 k-points): 40 s on 4 vCPUs (AMD EPYC).", "Together these used 6.3 vCPU-minutes."]}}